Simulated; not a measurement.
{"material": "amorphous SiO₂/largely crystalline HfO₂ with an oxide layer of 75% Ca and 25% La", "family": "dipole layers between amorphous silica and largely crystalline hafnia", "design": {"dopant": "La", "codopant": "Ca", "share": 75}, "added_cations_1e14_per_cm2": {"Ca": 5.44, "La": 1.81}, "method": "Learned potentials made this structure. NEP89 quenched the two films, and PET-MAD relaxed them, and then, with every mass set to 25 u, melted the middle of the stack at 5000 K, held it at 3200 K for 4.5 ps, cooled it to 1400 K in 9 ps and then to 100 K, and relaxed it. r²SCAN at 500 eV (PAW, Γ point, dipole correction) then relaxed it for up to 12 steps, towards 0.12 eV/Å. Atoms tagged 0 stayed where the potentials put them, and those tagged 2 moved as one body. The undoped stacks' and crystalline oxides' values were calculated beforehand in the DFT code, with the same PAW files. A threshold shift is the vacuum step of a blank, which is the same stack with a layer of HfO₂, less this stack's.", "check_against_measurements": "This method missed its check: for six elements, differences between mean shifts were 0.32 V off, where 0.25 was allowed and predicting no change gives 0.44. That supports a large change's direction, and not its size. The other quantities are unchecked. No measured shift was compared for Ca.", "limits": "There is no silicon channel, gate metal or fixed charge, and the layer was put at the interface by hand. The potentials have no explicit long-range electrostatics. PET-MAD's energies favour large dipoles more than r²SCAN's do, so it probably exaggerates differences between layers. The slab's free faces can set its gap. The melt's height is fixed by an assumed volume for each oxide, which the added thickness mostly repeats.", "note": "This is one small glass. Its step scatters from glass to glass by 0.6 to 1.2 V, depending on the layer, so only the mean of many is a prediction. A state's shares are as the DFT code divides it among the atoms, and another division would give other shares.", "zero_of_the_shifts": "The blank only adds HfO₂ to HfO₂, which should shift nothing, yet its vacuum step lies 0.26 ± 0.05 V from that of the stack with no layer, for an unknown cause. So the zero of these shifts is unsure by about that much, and those from the blank were mostly more negative than the measured ones.", "threshold_shift_of_all_cells_V": {"mean": -0.811, "standard_error": 0.077, "cells": 128, "mean_from_the_stack_with_no_layer": -0.547}, "r2SCAN": {"vacuum_step_hafnia_less_silica_eV": -0.695, "slab_gap_eV": 4.163, "highest_filled_state_shares": {"O": 0.94, "Si": 0.04, "Hf": 0.0, "Ca": 0.0, "La": 0.02}, "lowest_empty_state_shares": {"O": 0.39, "Si": 0.0, "Hf": 0.6, "Ca": 0.0, "La": 0.0}, "threshold_shift_V": -0.723, "largest_force_left_eV_per_angstrom": 0.063, "dopants": {"Ca": {"effective_coordination_number": 5.24, "oxygen_bond_angstrom": 2.357, "share_of_its_oxygens_on_Si": 0.68, "share_of_its_oxygens_on_Hf": 0.54}, "La": {"effective_coordination_number": 5.28, "oxygen_bond_angstrom": 2.406, "share_of_its_oxygens_on_Si": 1.0, "share_of_its_oxygens_on_Hf": 0.0}}, "Si_O_Si_bridges": 38, "oxygens_on_one_Si": 20, "O_O_bonds": 0}, "structure_from_the_learned_potentials": {"cell_angstrom": [10.5, 10.5, 29.0], "elements": "O O O O O O Si O O O O O Si Si O O Si O O Si O O Si Si O O O Si O Si Si O O O O O Si O O O Si O O Si Si Si O Si Si Si Si Si O O Si Si O O O O O Si O O Si O O O O O O O Hf O Hf Hf O Hf Hf Hf O Hf O O O O O O O Hf Hf O Hf Hf O O O O Hf O O O Hf O O O O Hf O O O O O Hf O O O Hf Hf Hf O Hf O O O Hf Hf O O O O O O O O O O Hf Hf O O O Hf O Ca O O O Ca O Ca La La O O Ca Ca O O Ca O", "tags": "11011101000011110100001111110101011001101010001011111001111110011000000121112121222212212121211121221121211211122111211112222122112212222121112211111111111111111", "positions_angstrom": [[5.212, 1.483, 16.157], [1.69, 10.02, 16.689], [5.738, 10.232, 6.359], [6.269, 7.356, 17.599], [10.434, 6.594, 11.829], [4.29, 1.47, 10.928], [6.43, 6.566, 7.588], [10.256, 7.431, 14.375], [1.25, 0.537, 7.472], [0.655, 1.933, 5.352], [3.642, 8.702, 6.798], [6.142, 5.999, 9.109], [5.146, 2.2, 12.124], [4.973, 6.611, 10.124], [10.058, 1.378, 9.18], [8.877, 10.357, 13.075], [0.728, 7.141, 7.989], [2.19, 1.728, 9.575], [9.621, 7.134, 5.442], [8.644, 1.46, 8.327], [10.139, 5.967, 7.746], [3.02, 0.403, 5.68], [3.101, 6.498, 15.148], [10.41, 10.266, 12.684], [2.138, 5.429, 15.97], [0.716, 1.212, 12.358], [0.285, 9.151, 11.59], [9.445, 6.676, 13.193], [0.461, 9.756, 5.247], [5.489, 8.077, 16.35], [0.999, 1.764, 8.509], [2.451, 7.664, 11.688], [2.16, 6.698, 7.336], [0.903, 7.407, 9.574], [6.281, 3.002, 11.292], [4.944, 6.432, 6.873], [1.363, 0.512, 5.856], [7.738, 2.434, 9.227], [4.281, 3.423, 12.852], [7.773, 0.113, 8.101], [3.487, 0.712, 9.757], [8.379, 9.39, 5.93], [8.702, 2.46, 11.704], [7.14, 9.61, 6.987], [4.124, 10.233, 6.737], [3.674, 7.267, 7.508], [5.818, 1.296, 13.276], [10.28, 2.947, 6.337], [0.913, 7.712, 11.154], [3.547, 4.819, 12.345], [3.682, 8.748, 11.571], [7.451, 1.979, 10.775], [7.095, 0.434, 10.966], [0.056, 8.493, 7.393], [9.87, 8.713, 5.94], [1.064, 1.449, 14.009], [2.066, 4.473, 11.91], [4.141, 9.444, 12.914], [2.514, 1.722, 14.566], [9.343, 5.065, 13.522], [7.969, 7.242, 12.939], [9.252, 5.818, 6.39], [8.962, 2.128, 6.875], [5.128, 7.914, 11.151], [6.504, 2.48, 16.353], [9.746, 4.379, 5.746], [3.961, 7.389, 9.103], [6.796, 8.162, 7.651], [7.65, 5.815, 6.795], [4.055, 0.388, 8.23], [0.745, 3.134, 7.652], [3.161, 9.753, 10.389], [5.195, 6.675, 22.223], [3.613, 4.344, 17.916], [5.228, 0.561, 18.163], [0.464, 8.616, 15.881], [5.195, 2.791, 23.696], [8.813, 5.767, 18.209], [3.445, 4.087, 23.326], [1.492, 0.503, 18.396], [1.695, 2.791, 23.699], [6.946, 9.338, 23.324], [10.445, 0.308, 21.938], [6.945, 2.837, 21.742], [6.493, 2.412, 17.999], [5.198, 8.043, 23.694], [5.195, 10.483, 23.748], [3.304, 1.484, 18.17], [3.443, 2.836, 21.741], [1.872, 5.586, 18.205], [3.445, 9.337, 23.324], [10.475, 2.598, 14.34], [6.943, 4.087, 23.326], [10.421, 3.097, 19.594], [10.046, 9.98, 18.868], [1.773, 4.173, 19.679], [3.445, 0.309, 21.934], [8.648, 1.84, 19.968], [8.693, 6.673, 22.224], [10.449, 8.088, 21.738], [0.008, 1.873, 17.92], [1.901, 9.423, 19.6], [10.446, 9.335, 23.325], [4.842, 9.588, 19.491], [3.446, 5.56, 21.937], [8.656, 5.823, 16.286], [5.203, 1.68, 20.055], [1.695, 6.673, 22.222], [2.394, 7.928, 15.073], [8.837, 4.368, 19.836], [5.146, 4.239, 19.937], [8.696, 8.042, 23.695], [8.695, 10.484, 23.753], [7.033, 3.3, 19.728], [1.608, 1.708, 20.126], [4.666, 9.385, 16.826], [10.446, 2.835, 21.744], [8.827, 0.558, 17.566], [0.142, 8.232, 19.569], [3.504, 2.986, 19.611], [7.12, 10.316, 18.18], [5.196, 1.424, 22.224], [3.446, 8.086, 21.739], [1.695, 5.233, 23.749], [5.195, 5.233, 23.751], [5.127, 5.701, 18.466], [1.695, 1.423, 22.226], [8.696, 2.792, 23.699], [6.988, 4.934, 18.341], [9.365, 9.723, 16.269], [8.692, 5.233, 23.752], [6.944, 5.559, 21.936], [1.646, 6.834, 20.04], [6.949, 8.088, 21.739], [1.695, 8.041, 23.693], [6.948, 0.311, 21.936], [1.696, 10.482, 23.752], [3.503, 8.216, 19.695], [10.444, 4.087, 23.328], [4.595, 6.666, 15.873], [5.152, 6.904, 20.103], [8.85, 7.226, 19.702], [8.697, 1.424, 22.227], [10.443, 5.559, 21.938], [10.384, 4.641, 15.533], [0.406, 7.368, 17.67], [6.199, 3.84, 15.555], [0.016, 4.64, 17.92], [6.878, 8.544, 19.531], [6.327, 8.329, 15.005], [8.115, 1.883, 13.807], [10.469, 3.78, 11.864], [6.696, 9.367, 12.712], [3.415, 6.943, 18.16], [0.735, 10.254, 14.182], [7.001, 6.014, 14.858], [3.903, 3.315, 15.335], [3.562, 5.697, 13.754], [4.433, 5.451, 11.112], [3.482, 10.147, 15.018], [7.978, 1.837, 16.059]]}, "structure_after_r2SCAN": {"cell_angstrom": [10.5, 10.5, 29.0], "elements": "O O O O O O Si O O O O O Si Si O O Si O O Si O O Si Si O O O Si O Si Si O O O O O Si O O O Si O O Si Si Si O Si Si Si Si Si O O Si Si O O O O O Si O O Si O O O O O O O Hf O Hf Hf O Hf Hf Hf O Hf O O O O O O O Hf Hf O Hf Hf O O O O Hf O O O Hf O O O O Hf O O O O O Hf O O O Hf Hf Hf O Hf O O O Hf Hf O O O O O O O O O O Hf Hf O O O Hf O Ca O O O Ca O Ca La La O O Ca Ca O O Ca O", "tags": "11011101000011110100001111110101011001101010001011111001111110011000000121112121222212212121211121221121211211122111211112222122112212222121112211111111111111111", "positions_angstrom": [[5.248, 1.589, 15.966], [1.789, 10.167, 16.524], [5.738, 10.232, 6.359], [6.345, 7.485, 17.439], [10.499, 6.698, 11.764], [4.317, 1.524, 10.894], [6.43, 6.566, 7.588], [10.288, 7.599, 14.251], [1.25, 0.537, 7.472], [0.655, 1.933, 5.352], [3.642, 8.702, 6.798], [6.142, 5.999, 9.109], [5.183, 2.273, 12.075], [4.993, 6.64, 10.113], [10.057, 1.366, 9.173], [8.98, 10.462, 12.895], [0.728, 7.141, 7.989], [2.208, 1.754, 9.546], [9.621, 7.134, 5.442], [8.644, 1.46, 8.327], [10.139, 5.967, 7.746], [3.02, 0.403, 5.68], [3.14, 6.634, 15.026], [10.515, 10.392, 12.525], [2.151, 5.58, 15.836], [0.799, 1.348, 12.197], [0.415, 9.263, 11.454], [9.491, 6.803, 13.1], [0.461, 9.756, 5.247], [5.564, 8.192, 16.184], [0.999, 1.764, 8.509], [2.526, 7.706, 11.675], [2.16, 6.698, 7.336], [0.973, 7.433, 9.544], [6.272, 3.103, 11.204], [4.944, 6.432, 6.873], [1.363, 0.512, 5.856], [7.743, 2.513, 9.134], [4.308, 3.471, 12.816], [7.773, 0.113, 8.101], [3.505, 0.749, 9.748], [8.379, 9.39, 5.93], [8.717, 2.613, 11.588], [7.14, 9.61, 6.987], [4.124, 10.233, 6.737], [3.674, 7.267, 7.508], [5.914, 1.374, 13.188], [10.28, 2.947, 6.337], [1.006, 7.793, 11.108], [3.579, 4.856, 12.311], [3.75, 8.793, 11.543], [7.459, 2.105, 10.692], [7.137, 0.554, 10.86], [0.056, 8.493, 7.393], [9.87, 8.713, 5.94], [1.136, 1.592, 13.847], [2.101, 4.53, 11.857], [4.24, 9.517, 12.854], [2.562, 1.883, 14.444], [9.375, 5.196, 13.436], [8.024, 7.347, 12.784], [9.252, 5.818, 6.39], [8.962, 2.128, 6.875], [5.182, 7.958, 11.102], [6.519, 2.611, 16.155], [9.746, 4.379, 5.746], [3.961, 7.389, 9.103], [6.796, 8.162, 7.651], [7.65, 5.815, 6.795], [4.055, 0.388, 8.23], [0.745, 3.134, 7.652], [3.194, 9.79, 10.376], [5.227, 6.841, 22.023], [3.645, 4.491, 17.721], [5.274, 0.706, 17.979], [0.538, 8.778, 15.731], [5.226, 2.957, 23.496], [8.814, 5.92, 18.045], [3.477, 4.253, 23.126], [1.538, 0.672, 18.206], [1.727, 2.958, 23.499], [6.978, 9.504, 23.124], [10.477, 0.474, 21.738], [6.977, 3.004, 21.542], [6.485, 2.565, 17.8], [5.229, 8.209, 23.494], [5.227, 10.65, 23.548], [3.35, 1.657, 17.968], [3.475, 3.002, 21.542], [1.895, 5.762, 18.047], [3.477, 9.504, 23.124], [10.519, 2.714, 14.174], [6.975, 4.253, 23.126], [10.457, 3.274, 19.397], [10.091, 10.165, 18.707], [1.815, 4.342, 19.503], [3.477, 0.476, 21.735], [8.681, 1.994, 19.729], [8.725, 6.84, 22.024], [10.48, 8.254, 21.538], [0.066, 2.057, 17.712], [1.942, 9.583, 19.391], [10.477, 9.501, 23.125], [4.873, 9.75, 19.306], [3.478, 5.726, 21.737], [8.689, 5.922, 16.122], [5.246, 1.843, 19.861], [1.726, 6.84, 22.022], [2.453, 8.067, 14.916], [8.854, 4.523, 19.658], [5.168, 4.405, 19.754], [8.727, 8.208, 23.495], [8.726, 10.65, 23.553], [7.048, 3.447, 19.528], [1.644, 1.877, 19.925], [4.752, 9.505, 16.653], [10.478, 3.001, 21.544], [8.876, 0.744, 17.416], [0.177, 8.412, 19.385], [3.537, 3.145, 19.415], [7.167, 10.48, 18.007], [5.228, 1.59, 22.024], [3.478, 8.253, 21.54], [1.727, 5.399, 23.55], [5.226, 5.4, 23.551], [5.159, 5.852, 18.28], [1.727, 1.59, 22.026], [8.728, 2.959, 23.499], [7.007, 5.061, 18.149], [9.468, 9.937, 16.112], [8.723, 5.399, 23.552], [6.976, 5.726, 21.737], [1.677, 7.004, 19.85], [6.98, 8.254, 21.539], [1.726, 8.208, 23.493], [6.979, 0.478, 21.736], [1.728, 10.649, 23.552], [3.542, 8.376, 19.504], [10.476, 4.254, 23.128], [4.639, 6.796, 15.745], [5.188, 7.071, 19.907], [8.883, 7.392, 19.52], [8.729, 1.591, 22.027], [10.475, 5.726, 21.738], [10.41, 4.7, 15.426], [0.447, 7.544, 17.496], [6.191, 3.973, 15.378], [0.04, 4.811, 17.775], [6.914, 8.705, 19.349], [6.422, 8.405, 14.851], [8.217, 1.957, 13.676], [10.473, 3.96, 11.735], [6.781, 9.457, 12.612], [3.446, 7.1, 17.976], [0.832, 10.394, 14.022], [7.042, 6.086, 14.684], [3.871, 3.478, 15.344], [3.611, 5.77, 13.68], [4.458, 5.483, 11.086], [3.57, 10.329, 14.888], [8.016, 2.009, 15.899]]}, "run_times": ["melt and quench of 2 cells with the learned potential PET-MAD, 64 runs (161 atoms): 1,942 to 5,912 s each on 4 vCPUs (AMD EPYC, Intel Xeon).", "r²SCAN relaxation, 128 runs (161 atoms): 113 to 760 s each on 16 vCPUs (AMD EPYC, Intel Xeon).", "HSE06 single point, 4 runs (161 atoms): 579 to 783 s each on 16 vCPUs (AMD EPYC, Intel Xeon)."]}